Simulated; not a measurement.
{"material": "amorphous AlN", "defect": "interstitial Cl", "method": "These results are calculated by density functional theory, in the hybrid HSE06 unless a key names another functional. The film is modelled by 6 periodic cells, with no surface, which were chosen from 12 for a low energy and a wide gap. First the learned potential PET-MAD-S 1.6 quenched them from the melt at about 100 K/ps, with springs to keep hot anions from pairing. r²SCAN then aged each by keeping whichever of over 100 local disturbances lowered it, and r²SCAN+rVV10 relaxed it to zero stress. Plain r²SCAN then relaxed its atoms once more. Each site is a random hollow of a cell. The film only relaxes about the defect, and isn't melted or annealed with it, so an impurity that was there during growth may be bonded otherwise. The search can move the defect by a bond or more, and to another place at each charge. Our plane-wave PAW DFT code relaxed each charge at fixed volume and spin, first in r²SCAN (500 eV) from distorted starts and from the neighbouring charges' structures, and then in HSE06 (450 eV) from the best of those, at the k-point (¼, ¼, ¼), with Γ too for the band edges. Spin–orbit coupling and zero-point motion are left out. Charged cells have Kumagai and Oba's correction, and vertical levels that of Gake et al., both in our own code, with the film's dielectric constants from perturbation theory in r²SCAN, at Γ in one to three of its cells.", "known_error": "In our tests, mostly on vacancies, H and main-group guests in oxides and nitrides, a site's thermodynamic level in HSE06 moved by 0.05 eV in VASP at the same structures (root mean square), by 0.2 in a cell four times as large, and by 0.2 with 60% more starts, which moved a mean of six sites by 0.1. Most hardly moved, and a few by 1 eV or more. Those starts moved HSE06's vertical levels by 0.4 eV, and formation energies in both HSE06 and r²SCAN by 0.2, apart from two sites in Si₃N₄. Where we compared them, HSE06's gaps of such cells lay from about 1.5 eV under measured ones (SiO₂ and AlN) to about 1 over (Nb₂O₅), so whether a level near an edge is in a real film's gap isn't settled.", "check_against_measurements": "We found no measured level of an identified defect in an amorphous nitride. In HSE06, eleven vertical levels in amorphous oxides were 0.9 eV from measured absorption, photoemission and detrapping energies (root mean square), which misses our bar of 0.6, though an absorption also has the attraction that these leave out. The error in a change was 1.2 eV, against 2.1 for predicting none. HSE06's thermodynamic levels in two silicate glasses failed against redox potentials in melts: under 80% of pairs were in order, and changes were worse than predicting none. A melt compensates each charge and these cells don't, and the errors follow the defect's charge, by about 1 eV for each unit.", "warnings": [], "definitions": "A level is the Fermi level at which two relaxed charges are equal in energy, whatever barrier lies between them. A vertical level keeps the atoms of its first charge, and has no attraction between electron and hole. Each method's edges are its own highest filled and lowest empty levels of the same cell with nothing added. They can be tail states, and they and the film's own traps can lie on the miscoordinated atoms that a fast quench leaves. U is the level at which a charge gains an electron less that at which it loses one. It is given only at sites where every carrier is on or beside the defect, so its mean needn't be the difference of the mean levels. A carrier counts as spread if under about half of it lies in a sphere of 15 atoms' volume. So small a cell can't hold a shallow, hydrogen-like state. A state with no unpaired electron is spin-restricted. Each method has its own state of each charge, which is the lowest that it found, except that one with a spread carrier has to be 0.7 eV lower to count, and one with a carrier trapped elsewhere 0.5 eV. Charges that weren't tried can be lower, as the film itself can trap further carriers. A bond is any contact within 0.45 Å of the covalent radii's sum that no third atom bridges at over 80°. Formation energies have the Fermi level at the method's own valence edge, and exchange atoms with Cl₂ molecules. They leave out what the glass itself gained, where undoing the defect shows a gain. An atom's spin or share is that in its Voronoi cell.", "charges_tried": ["+1", "0", "−1"], "site": "6 of 6", "place_angstrom": [1.35, 0.4, 6.03], "the_host_cells_atoms_by_number_of_bonds_in_r2scan": {"Al": {"4": 51, "5": 3}, "N": {"3": 1, "4": 49, "5": 4}}, "structure_before_relaxing_made_from_the_r2scan_host": {"lattice_angstrom": [[10.345, -0.01, -0.03], [-0.01, 10.449, 0.136], [-0.03, 0.136, 10.866]], "positions_angstrom": {"Al1": [2.64, 5.75, 8.43], "Al2": [3.62, 6.28, 2.15], "Al3": [2.04, 7.48, 6.22], "Al4": [5.3, 8.12, 1.53], "Al5": [7.94, 7.96, 10.66], "Al6": [5.84, 3.14, 5.08], "Al7": [6.92, 2.48, 2.46], "Al8": [7.65, 4.36, 9.12], "Al9": [6.53, 1.86, 7.75], "Al10": [9.34, 6.82, 5.36], "Al11": [10.36, 9.59, 3.05], "Al12": [4.44, 0.67, 1.73], "Al13": [5.62, 0.11, 3.79], "Al14": [2.45, 4.37, 10.92], "Al15": [2.85, 9.92, 7.93], "Al16": [1.67, 7.42, 3.79], "Al17": [7.8, 7.5, 7.73], "Al18": [8.33, 1.03, 4.96], "Al19": [0.64, 2.03, 5.98], "Al20": [1.8, 2.66, 8.92], "Al21": [5.23, 5.73, 10.55], "Al22": [6.14, 2.59, 10.86], "Al23": [9.36, 6.73, 2.47], "Al24": [0.4, 8.05, 8.86], "Al25": [0.54, 1.56, 3.34], "Al26": [3.15, 2.39, 3.88], "Al27": [5.68, 9.65, 6.61], "Al28": [4.69, 4.04, 8.49], "Al29": [10.06, 10.11, 10.99], "Al30": [8.53, 9.84, 7.49], "Al31": [0.27, 9.4, 5.95], "Al32": [2.78, 9.32, 10.89], "Al33": [9.11, 4.09, 4.35], "Al34": [3.48, 5.15, 5.01], "Al35": [10.17, 5.59, 10.41], "Al36": [7.68, 0.61, 10.3], "Al37": [5.56, 6.44, 7.21], "Al38": [9.65, 2.34, 0.02], "Al39": [3.6, 1.76, 6.74], "Al40": [4.8, 7.65, 4.52], "Al41": [7.97, 4.5, 6.61], "Al42": [4.19, 0.7, 9.64], "Al43": [6.62, 5.7, 3.8], "Al44": [1.18, 4.6, 2.5], "Al45": [5.08, 8.02, 9.23], "Al46": [2.92, 10.09, 4.82], "Al47": [0.63, 4.9, 7.14], "Al48": [1.4, 7.38, 0.96], "Al49": [4.95, 3.97, 2.18], "Al50": [7.71, 8.61, 4.57], "Al51": [1.81, 1.55, 1.06], "Al52": [8.36, 4.76, 1.29], "Al53": [7.67, 10.29, 2.05], "Al54": [9.46, 1.95, 8.0], "N55": [5.98, 4.13, 9.87], "N56": [0.46, 7.91, 2.46], "N57": [3.27, 7.87, 1.24], "N58": [9.7, 2.33, 4.52], "N59": [6.03, 7.5, 10.78], "N60": [3.22, 0.49, 0.4], "N61": [3.07, 8.22, 4.76], "N62": [5.84, 9.87, 2.08], "N63": [0.7, 6.13, 8.79], "N64": [7.28, 4.28, 4.94], "N65": [0.55, 7.65, 5.19], "N66": [1.05, 10.38, 4.45], "N67": [7.84, 1.72, 0.98], "N68": [8.13, 6.94, 3.87], "N69": [2.37, 2.3, 5.52], "N70": [3.87, 0.68, 3.49], "N71": [0.99, 8.83, 10.5], "N72": [4.44, 6.21, 8.76], "N73": [2.98, 4.07, 9.14], "N74": [9.6, 5.1, 5.93], "N75": [1.31, 5.5, 0.75], "N76": [8.6, 8.37, 6.25], "N77": [0.31, 0.53, 1.61], "N78": [4.03, 4.94, 0.94], "N79": [1.45, 8.81, 7.45], "N80": [6.04, 1.22, 9.56], "N81": [8.82, 8.44, 8.93], "N82": [5.07, 6.1, 5.5], "N83": [7.96, 3.04, 7.82], "N84": [8.89, 6.48, 0.65], "N85": [5.23, 2.29, 1.53], "N86": [1.81, 2.74, 2.59], "N87": [3.94, 10.38, 6.47], "N88": [1.17, 2.86, 10.68], "N89": [6.04, 8.19, 7.69], "N90": [8.58, 10.01, 3.69], "N91": [6.69, 1.64, 4.13], "N92": [2.9, 1.29, 8.42], "N93": [3.86, 9.33, 9.39], "N94": [2.34, 5.64, 6.58], "N95": [5.27, 6.83, 2.89], "N96": [7.3, 5.74, 7.82], "N97": [5.13, 2.9, 6.97], "N98": [8.31, 9.46, 0.56], "N99": [9.69, 4.82, 2.73], "N100": [4.41, 3.75, 4.01], "N101": [9.81, 0.56, 6.61], "N102": [7.1, 0.41, 6.77], "N103": [9.38, 1.06, 9.64], "N104": [6.82, 4.38, 2.23], "N105": [5.96, 9.05, 4.88], "N106": [8.92, 4.17, 10.49], "N107": [0.53, 3.06, 7.61], "N108": [2.39, 5.72, 3.46], "Cl109": [1.35, 0.4, 6.03]}}, "gap_in_hse06_ev": 3.47, "gap_in_r2scan_ev": 2.75, "levels": [{"charges": "+1/0", "above_valence_edge_in_hse06_ev": 0.8, "below_conduction_edge_in_hse06_ev": 2.67, "above_valence_edge_in_r2scan_ev": 0.05, "notes_on_hse06": ["Here a carrier lies mainly on the film's atoms beyond the defect's first neighbours at charge +1 and 0, in a trap that the film has anyway or that the defect made."]}, {"charges": "0/−1", "above_valence_edge_in_hse06_ev": 0.81, "below_conduction_edge_in_hse06_ev": 2.66, "above_valence_edge_in_r2scan_ev": 0.33, "notes_on_hse06": ["Here a carrier lies mainly on the film's atoms beyond the defect's first neighbours at charge 0, in a trap that the film has anyway or that the defect made."]}], "states_in_hse06": [{"charge": "+1", "unpaired_electrons": 0, "carriers": "some trapped elsewhere in the film", "lowest_of_the_charges_tried_at_fermi_levels": "below 0.80 eV", "formation_energy_in_hse06_ev": 0.7, "formation_energy_in_r2scan_ev": 1.26, "correction_included_in_hse06_ev": 0.52, "bonds_of_the_added_Cl": "Al at 2.25, Al at 2.31 Å", "new_bonds_between_anions": ["N72–N73 at 1.58 Å"], "trapped_pairs": [{"what": "two holes, in a new bond", "mainly_on": [{"atom": "N72", "from_the_added_atom_angstrom": 5.4, "bonds": "N at 1.58, Al at 1.96, Al at 1.99, Al at 2.04, Al at 2.08 Å"}, {"atom": "N73", "from_the_added_atom_angstrom": 5.1, "bonds": "N at 1.58, Al at 1.84, Al at 1.89, Al at 1.94 Å"}]}], "other_minima": [{"uncorrected_energy_over_this_in_hse06_ev": 0.38, "unpaired_electrons": 0}, {"uncorrected_energy_over_this_in_hse06_ev": 0.67, "unpaired_electrons": 0, "carriers": "on or beside the defect"}], "unpaired_electrons_tried_in_either_method": [0, 2], "starts": {"HSE06": 3, "r²SCAN": 23}, "largest_force_ev_per_angstrom": 0.019, "relaxed_positions_of_atoms_that_moved_over_0.15_angstrom": {"Al1": [2.41, 6.18, 8.22], "Al11": [10.35, 9.72, 2.7], "Al14": [2.57, 4.62, 10.82], "Al15": [3.08, 9.43, 7.94], "Al16": [1.66, 7.61, 3.72], "Al20": [1.76, 2.53, 8.86], "Al24": [0.41, 7.86, 8.92], "Al25": [0.5, 1.67, 3.23], "Al28": [4.62, 3.61, 8.53], "Al29": [10.05, 10.08, 10.76], "Al31": [-0.16, 9.55, 5.31], "Al35": [10.19, 5.43, 10.43], "Al37": [5.49, 6.37, 7.33], "Al38": [9.56, 2.18, 0.15], "Al39": [3.74, 1.7, 6.78], "Al42": [4.27, 0.82, 9.7], "Al45": [5.11, 8.05, 9.41], "Al46": [2.83, 10.28, 4.88], "Al51": [1.89, 1.75, 0.97], "N61": [3.01, 8.36, 4.76], "N63": [0.52, 5.94, 8.78], "N65": [0.48, 7.81, 5.16], "N66": [1.01, 10.45, 4.13], "N69": [2.42, 1.87, 5.51], "N72": [4.37, 6.22, 8.93], "N73": [3.44, 4.96, 9.13], "N77": [0.24, 0.79, 1.34], "N79": [2.0, 7.99, 7.83], "N82": [4.89, 6.17, 5.66], "N87": [3.99, 10.32, 6.65], "N88": [1.43, 3.09, 10.54], "N89": [5.98, 8.13, 7.81], "N92": [3.52, 2.13, 8.62], "N93": [3.98, 9.45, 9.52], "N94": [2.19, 5.56, 6.45], "N97": [5.26, 2.86, 6.84], "N101": [9.75, 0.51, 6.39], "N106": [8.91, 4.03, 10.55], "Cl109": [1.37, 0.3, 8.42]}}, {"charge": "0", "unpaired_electrons": 1, "carriers": "some trapped elsewhere in the film", "lowest_of_the_charges_tried_at_fermi_levels": "above 0.80 eV and below 0.81 eV", "formation_energy_in_hse06_ev": 1.5, "formation_energy_in_r2scan_ev": 1.3, "bonds_of_the_added_Cl": "Al at 2.21 Å", "atoms_with_most_spin": [{"atom": "N82", "spin": 0.78, "from_the_added_atom_angstrom": 6.2, "bonds": "Al at 1.89, Al at 1.91, Al at 1.97 Å"}], "other_minima": [{"uncorrected_energy_over_this_in_hse06_ev": 0.56, "unpaired_electrons": 1, "carriers": "on or beside the defect"}], "unpaired_electrons_tried_in_either_method": [1], "starts": {"HSE06": 3, "r²SCAN": 24}, "largest_force_ev_per_angstrom": 0.018, "relaxed_positions_of_atoms_that_moved_over_0.15_angstrom": {"Al1": [2.77, 6.06, 8.25], "Al5": [7.79, 7.83, 10.92], "Al11": [10.37, 9.74, 2.63], "Al15": [3.09, 9.4, 7.97], "Al16": [1.67, 7.61, 3.71], "Al17": [7.96, 7.53, 7.8], "Al20": [1.88, 2.83, 8.89], "Al21": [5.11, 5.68, 10.46], "Al24": [0.57, 7.77, 8.84], "Al28": [4.48, 3.56, 8.54], "Al29": [9.83, 9.72, 10.21], "Al31": [-0.13, 9.53, 5.28], "Al35": [10.11, 5.43, 10.39], "Al37": [5.64, 6.48, 7.46], "Al38": [9.72, 2.12, 0.13], "Al39": [3.73, 1.63, 6.8], "Al43": [6.76, 5.68, 3.56], "Al45": [5.2, 8.11, 9.39], "Al46": [2.84, 10.27, 4.9], "N59": [5.99, 7.45, 10.95], "N63": [0.35, 5.94, 8.74], "N64": [7.2, 4.44, 4.94], "N66": [1.04, 10.4, 4.12], "N69": [2.43, 1.83, 5.52], "N71": [1.02, 8.67, 10.48], "N72": [4.48, 6.47, 8.88], "N73": [2.89, 4.42, 9.06], "N77": [0.17, 0.89, 1.52], "N79": [2.14, 7.87, 7.84], "N81": [9.11, 8.6, 8.81], "N82": [4.82, 6.22, 5.79], "N87": [4.01, 10.25, 6.65], "N89": [6.23, 8.26, 7.86], "N92": [3.5, 1.96, 8.62], "N93": [4.0, 9.43, 9.56], "N94": [2.28, 5.53, 6.44], "N97": [5.22, 2.84, 6.84], "N101": [9.78, 0.51, 6.33], "N106": [8.87, 3.98, 10.55], "Cl109": [1.35, 0.21, 8.34]}}, {"charge": "−1", "unpaired_electrons": 0, "lowest_of_the_charges_tried_at_fermi_levels": "above 0.81 eV", "formation_energy_in_hse06_ev": 2.3, "formation_energy_in_r2scan_ev": 1.63, "correction_included_in_hse06_ev": 0.0, "bonds_of_the_added_Cl": "Al at 2.21 Å", "unpaired_electrons_tried_in_either_method": [0], "starts": {"HSE06": 1, "r²SCAN": 17}, "largest_force_ev_per_angstrom": 0.044, "relaxed_positions_of_atoms_that_moved_over_0.15_angstrom": {"Al1": [2.81, 6.05, 8.21], "Al3": [2.05, 7.36, 6.1], "Al5": [7.77, 7.83, 10.93], "Al11": [10.35, 9.74, 2.65], "Al14": [2.4, 4.5, 10.84], "Al15": [3.08, 9.39, 7.96], "Al16": [1.67, 7.6, 3.71], "Al17": [7.96, 7.52, 7.8], "Al20": [1.88, 2.84, 8.89], "Al21": [5.11, 5.69, 10.44], "Al24": [0.56, 7.75, 8.84], "Al28": [4.47, 3.57, 8.54], "Al29": [9.81, 9.71, 10.21], "Al31": [-0.13, 9.51, 5.31], "Al35": [10.08, 5.43, 10.41], "Al37": [5.64, 6.48, 7.33], "Al38": [9.7, 2.12, 0.14], "Al39": [3.73, 1.62, 6.8], "Al45": [5.2, 8.09, 9.34], "Al46": [2.83, 10.25, 4.88], "N59": [5.98, 7.45, 10.91], "N63": [0.3, 5.93, 8.75], "N66": [1.03, 10.39, 4.13], "N69": [2.42, 1.83, 5.51], "N71": [1.0, 8.67, 10.48], "N72": [4.52, 6.44, 8.82], "N73": [2.89, 4.43, 9.07], "N77": [0.17, 0.88, 1.53], "N79": [2.13, 7.86, 7.84], "N81": [9.1, 8.6, 8.81], "N82": [5.02, 6.19, 5.63], "N87": [4.01, 10.25, 6.64], "N89": [6.24, 8.27, 7.82], "N92": [3.49, 1.97, 8.61], "N93": [3.99, 9.42, 9.54], "N94": [2.29, 5.51, 6.44], "N97": [5.22, 2.83, 6.84], "N101": [9.77, 0.5, 6.34], "N106": [8.84, 3.99, 10.59], "Cl109": [1.36, 0.2, 8.34]}}]}